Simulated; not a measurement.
{"formula": "KNbO(P2O7)", "space_group": "P2_1/c", "property": "phonon spectrum", "method": {"name": "harmonic phonons by finite displacements in r²SCAN", "program": "The DFT code for the forces and phonopy 4.13 for the interpolation, with our own scripts for the force constants and sums", "known_error": "In our tests of r²SCAN on insulators without moments, the highest optical frequency at Γ, without any longitudinal shift, was typically 1.3% from the measured one (91 crystals) and the entropy at 298 K 1.2% (62), with nine in ten within about 6 and 4%, but one soft polar mode was 30% too low."}, "notes": ["The force constants are from frozen waves at 8 distinct wavevectors, on a superlattice that is at least 10 Å across. One further wave was calculated apart, and the interpolation doesn't use it.", "The LO–TO splitting is from Born charges and ε∞ found by perturbation theory with r²SCAN.", "The optical frequencies at Γ are without the shift of the longitudinal modes.", "The sums over the modes are given whether or not the crystal survives to each temperature, and leave out anharmonicity and thermal expansion.", "An instability between the calculated wavevectors could be missed, as could a weak one to a uniform strain.", "The Debye temperature is that of a Debye spectrum with the same mean frequency, and can lie far from the usual one, which rests on the sound waves.", "Wavevectors q are in the reciprocal axes of the conventional cell.", "The remaining notes are on the crystal's structure and ground state.", "A real form can lie above another if it is made at high pressure or temperature. DFT can also misrank two forms, as r²SCAN puts rutile above anatase, and hcp Co above bcc.", "In a wide-gap oxide of Ti, V, Nb, Ta, Mo or W, the gap in r²SCAN is typically 0 to 15% below the measured edge of absorption, by our tests."], "caution": "Some of these results are doubtful; see the notes after them.", "values": {"has_imaginary_modes": null, "highest_frequency_cm-1": 1316, "optical_frequencies_at_gamma_cm-1": [37, 40, 58, 60, 62, 63, 63, 70, 71, 73, 78, 80, 87, 94, 96, 105, 107, 109, 110, 110, 117, 118, 129, 130, 135, 139, 140, 141, 142, 144, 149, 157, 162, 163, 163, 170, 174, 184, 185, 186, 188, 196, 203, 205, 209, 226, 230, 234, 237, 239, 242, 249, 251, 253, 264, 266, 267, 275, 277, 279, 291, 314, 315, 316, 326, 337, 343, 347, 347, 356, 362, 371, 374, 377, 378, 391, 401, 402, 407, 408, 417, 450, 450, 470, 472, 504, 510, 511, 511, 524, 528, 534, 539, 561, 563, 576, 578, 596, 598, 604, 609, 614, 615, 616, 618, 740, 741, 747, 748, 912, 915, 929, 936, 940, 940, 956, 990, 991, 991, 992, 1015, 1016, 1016, 1016, 1038, 1050, 1053, 1061, 1079, 1091, 1096, 1108, 1112, 1187, 1191, 1219, 1227, 1262, 1280, 1285, 1291], "highest_longitudinal_frequency_at_gamma_cm-1": 1316, "frequencies_at_zone_boundary_cm-1": {"q = (1/2, 0, 0)": [19, 35, 43, 50, 59, 71, 72, 75, 77, 86, 88, 88, 91, 96, 97, 97, 104, 110, 115, 117, 120, 126, 128, 128, 130, 134, 138, 140, 144, 154, 155, 160, 161, 166, 169, 169, 174, 176, 181, 190, 198, 200, 200, 203, 212, 220, 225, 230, 232, 241, 242, 244, 245, 248, 250, 254, 256, 258, 261, 265, 270, 275, 277, 284, 309, 310, 313, 322, 332, 338, 342, 343, 347, 350, 364, 367, 370, 373, 375, 379, 407, 411, 416, 417, 448, 450, 462, 464, 504, 505, 507, 509, 522, 527, 533, 534, 571, 578, 582, 586, 598, 609, 611, 613, 619, 622, 626, 630, 740, 740, 744, 747, 910, 911, 915, 915, 933, 934, 934, 935, 1009, 1011, 1013, 1016, 1048, 1048, 1049, 1049, 1077, 1080, 1080, 1081, 1134, 1141, 1142, 1148, 1223, 1224, 1228, 1238, 1243, 1245, 1246, 1255], "q = (0, 0, 1/2)": [26, 26, 33, 33, 47, 47, 55, 55, 65, 65, 68, 68, 81, 81, 86, 86, 92, 92, 100, 100, 109, 109, 118, 118, 128, 128, 135, 135, 138, 138, 144, 144, 154, 154, 163, 163, 164, 164, 169, 169, 175, 175, 193, 193, 196, 196, 214, 214, 228, 228, 238, 238, 240, 240, 249, 249, 257, 257, 267, 267, 279, 279, 284, 284, 315, 315, 322, 322, 339, 339, 349, 349, 361, 361, 368, 368, 378, 378, 399, 399, 402, 402, 413, 413, 449, 449, 471, 471, 506, 506, 511, 511, 529, 529, 549, 549, 563, 563, 577, 577, 597, 597, 606, 606, 615, 615, 617, 617, 744, 744, 746, 746, 916, 916, 933, 933, 940, 940, 990, 990, 991, 991, 1015, 1015, 1016, 1016, 1036, 1036, 1053, 1053, 1070, 1070, 1094, 1094, 1111, 1111, 1189, 1189, 1224, 1224, 1265, 1265, 1306, 1306], "q = (1/2, 1/2, 1/2)": [28, 28, 46, 46, 66, 66, 71, 71, 78, 78, 85, 85, 96, 96, 102, 102, 103, 103, 112, 112, 124, 124, 124, 124, 129, 129, 144, 144, 152, 152, 153, 153, 168, 168, 168, 168, 175, 175, 190, 190, 200, 200, 202, 202, 222, 222, 234, 234, 237, 237, 238, 238, 249, 249, 249, 249, 256, 256, 262, 262, 267, 267, 278, 278, 314, 314, 315, 315, 340, 340, 343, 343, 352, 352, 356, 356, 375, 375, 377, 377, 412, 412, 414, 414, 455, 455, 458, 458, 505, 505, 507, 507, 526, 526, 529, 529, 579, 579, 579, 579, 606, 606, 612, 612, 623, 623, 626, 626, 742, 742, 743, 743, 911, 911, 912, 912, 934, 934, 935, 935, 1012, 1012, 1013, 1013, 1048, 1048, 1050, 1050, 1078, 1078, 1079, 1079, 1139, 1139, 1146, 1146, 1225, 1225, 1233, 1233, 1242, 1242, 1249, 1249], "q = (0, 1/2, 0)": [29, 29, 42, 42, 53, 53, 58, 58, 63, 63, 66, 66, 73, 73, 82, 82, 100, 100, 102, 102, 104, 104, 116, 116, 121, 121, 133, 133, 140, 140, 145, 145, 149, 149, 156, 156, 167, 167, 170, 170, 182, 182, 192, 192, 193, 193, 206, 206, 228, 228, 234, 234, 245, 245, 258, 258, 259, 259, 261, 261, 274, 274, 287, 287, 324, 324, 330, 330, 338, 338, 351, 351, 364, 364, 374, 374, 382, 382, 397, 397, 410, 410, 415, 415, 459, 459, 465, 465, 511, 511, 516, 516, 524, 524, 534, 534, 568, 568, 569, 569, 603, 603, 606, 606, 614, 614, 616, 616, 740, 740, 748, 748, 929, 929, 935, 935, 942, 942, 990, 990, 991, 991, 1012, 1012, 1016, 1016, 1016, 1016, 1057, 1057, 1068, 1068, 1100, 1100, 1109, 1109, 1188, 1188, 1240, 1240, 1285, 1285, 1287, 1287], "q = (1/2, 1/2, 0)": [33, 33, 54, 54, 59, 59, 68, 68, 77, 77, 90, 90, 96, 96, 99, 99, 111, 111, 113, 113, 119, 119, 121, 121, 135, 135, 140, 140, 150, 150, 155, 155, 164, 164, 169, 169, 176, 176, 191, 191, 198, 198, 204, 204, 222, 222, 232, 232, 234, 234, 240, 240, 248, 248, 249, 249, 254, 254, 262, 262, 268, 268, 277, 277, 313, 313, 316, 316, 340, 340, 345, 345, 353, 353, 357, 357, 370, 370, 379, 379, 412, 412, 415, 415, 456, 456, 456, 456, 506, 506, 506, 506, 527, 527, 529, 529, 576, 576, 582, 582, 606, 606, 614, 614, 622, 622, 625, 625, 742, 742, 744, 744, 912, 912, 913, 913, 934, 934, 935, 935, 1012, 1012, 1013, 1013, 1048, 1048, 1049, 1049, 1078, 1078, 1080, 1080, 1138, 1138, 1145, 1145, 1224, 1224, 1234, 1234, 1243, 1243, 1251, 1251], "q = (1/2, 0, 1/2)": [39, 39, 47, 47, 61, 61, 70, 70, 77, 77, 89, 89, 93, 93, 99, 99, 106, 106, 113, 113, 121, 121, 127, 127, 132, 132, 138, 138, 150, 150, 162, 162, 164, 164, 171, 171, 178, 178, 183, 183, 195, 195, 201, 201, 218, 218, 230, 230, 236, 236, 242, 242, 247, 247, 250, 250, 256, 256, 266, 266, 269, 269, 282, 282, 311, 311, 318, 318, 336, 336, 344, 344, 349, 349, 357, 357, 368, 368, 387, 387, 407, 407, 418, 418, 448, 448, 464, 464, 504, 504, 508, 508, 524, 524, 534, 534, 575, 575, 583, 583, 602, 602, 613, 613, 620, 620, 629, 629, 740, 740, 745, 745, 909, 909, 914, 914, 934, 934, 936, 936, 1010, 1010, 1015, 1015, 1048, 1048, 1049, 1049, 1078, 1078, 1080, 1080, 1136, 1136, 1149, 1149, 1223, 1223, 1236, 1236, 1242, 1242, 1250, 1250], "q = (0, 1/2, 1/2)": [42, 42, 43, 43, 47, 47, 56, 56, 65, 65, 66, 66, 76, 76, 84, 84, 95, 95, 101, 101, 110, 110, 112, 112, 122, 122, 132, 132, 142, 142, 144, 144, 150, 150, 152, 152, 165, 165, 178, 178, 181, 181, 192, 192, 192, 192, 205, 205, 227, 227, 236, 236, 243, 243, 257, 257, 258, 258, 262, 262, 275, 275, 285, 285, 327, 327, 328, 328, 340, 340, 358, 358, 359, 359, 368, 368, 385, 385, 389, 389, 406, 406, 411, 411, 461, 461, 461, 461, 509, 509, 515, 515, 526, 526, 540, 540, 568, 568, 569, 569, 604, 604, 605, 605, 614, 614, 617, 617, 744, 744, 745, 745, 930, 930, 937, 937, 944, 944, 990, 990, 991, 991, 1009, 1009, 1016, 1016, 1016, 1016, 1059, 1059, 1061, 1061, 1105, 1105, 1107, 1107, 1188, 1188, 1239, 1239, 1263, 1263, 1304, 1304]}, "dispersion_cm-1": {"(ζ, 0, 0)": {"ζ = 0": [0, 0, 0, 37, 40, 58, 60, 62, 63, 69, 71, 73, 74, 78, 80, 87, 94, "…", 1227, 1262, 1280, 1285, 1296], "ζ = 1/4*": [15, 35, 35, 46, 46, 54, 63, 71, 74, 77, 81, 84, 86, 86, 92, "…", 1230, 1256, 1258, 1273, 1277], "ζ = 1/2": [19, 35, 43, 50, 59, 71, 72, 75, 77, 86, 87, 88, 91, 96, 97, "…", 1238, 1243, 1245, 1246, 1255]}, "(0, ζ, 0)": {"ζ = 0": [0, 0, 0, 37, 40, 58, 60, 62, 63, 63, 70, 71, 73, 78, 80, 87, 94, "…", 1262, 1278, 1285, 1286, 1291], "ζ = 1/4*": [17, 23, 33, 37, 44, 56, 57, 61, 61, 63, 67, 70, 72, 72, 82, "…", 1254, 1282, 1285, 1285, 1290], "ζ = 1/2": [29, 29, 42, 42, 53, 53, 58, 58, 63, 63, 66, 66, 73, 73, 82, 82, 100, 100, 102, 102, 104, 104, 116, 116, 121, 121, 133, 133, 140, 140, "…", 1109, 1109, 1188, 1188, 1240, 1240, 1285, 1285, 1287, 1287]}, "(0, 0, ζ)": {"ζ = 0": [0, 0, 0, 37, 40, 58, 60, 62, 63, 67, 70, 71, 73, 78, 80, 87, 94, "…", 1227, 1262, 1280, 1285, 1316], "ζ = 1/4*": [13, 17, 27, 36, 40, 54, 56, 60, 63, 67, 68, 72, 77, 77, 82, "…", 1226, 1263, 1271, 1295, 1314], "ζ = 1/2": [26, 26, 33, 33, 47, 47, 55, 55, 65, 65, 68, 68, 81, 81, 86, 86, 92, 92, 100, 100, 109, 109, 118, 118, 128, 128, 135, 135, 138, 138, "…", 1111, 1111, 1189, 1189, 1224, 1224, 1265, 1265, 1306, 1306]}}, "density_of_states": {"bin_width_cm-1": 100, "percent_of_modes": [11, 19, 14, 11, 6, 9, 5, 3, 0, 6, 8, 3, 5, 0]}, "mean_frequency_cm-1": 472, "mean_frequency_by_element_cm-1": {"K": 103, "Nb": 256, "P": 647, "O": 501}, "debye_temperature_of_the_mean_frequency_K": 905, "widest_gap_cm-1": 160, "branch_groups": [{"branches": 84, "range_cm-1": [0, 419], "kinetic_energy_percent": {"O": 64, "K": 14, "Nb": 13}}, {"branches": 4, "range_cm-1": [448, 472], "kinetic_energy_percent": {"O": 91}}, {"branches": 8, "range_cm-1": [501, 552], "kinetic_energy_percent": {"O": 66, "P": 32}}, {"branches": 4, "range_cm-1": [561, 586], "kinetic_energy_percent": {"O": 60, "P": 35}}, {"branches": 8, "range_cm-1": [595, 630], "kinetic_energy_percent": {"O": 64, "P": 32}}, {"branches": 4, "range_cm-1": [739, 749], "kinetic_energy_percent": {"P": 53, "O": 46}}, {"branches": 24, "range_cm-1": [909, 1173], "kinetic_energy_percent": {"O": 78, "P": 19}}, {"branches": 8, "range_cm-1": [1187, 1316], "kinetic_energy_percent": {"O": 60, "P": 40}}], "zero_point_energy_meV_per_atom": 87.7, "vibrational_free_energy_meV_per_atom": {"50 K": 87, "100 K": 85, "200 K": 75, "298 K": 58, "600 K": -26, "1000 K": -188}, "vibrational_entropy_J_per_K_mol_atoms": {"50 K": 2.2, "100 K": 6.1, "200 K": 13.5, "298 K": 19.5, "600 K": 33.0, "1000 K": 44.6}, "isochoric_heat_capacity_J_per_K_mol_atoms": {"50 K": 3.6, "100 K": 7.9, "200 K": 13.4, "298 K": 16.7, "600 K": 21.6, "1000 K": 23.5}, "isochoric_specific_heat_at_298_K_J_per_g_K": 0.623, "mean_on_site_force_constant_N_per_m": {"K": 29, "Nb": 608, "P": 1025, "O": 359}, "rms_displacement_along_one_axis_at_298_K_Å": null, "rms_displacement_along_one_axis_at_0_K_Å": null, "rms_displacement_by_axis_at_298_K_Å": null}, "structure": {"cell": {"a": 5.174, "b": 11.831, "c": 12.78, "beta": 113.04}, "sites": [["K", "4e", 0.1742, 0.1351, 0.4447], ["Nb", "4e", 0.4124, 0.1229, 0.1701], ["P", "4e", 0.1086, 0.6898, 0.8506], ["P", "4e", 0.1131, 0.0626, 0.8637], ["O", "4e", 0.0611, 0.1724, 0.7848], ["O", "4e", 0.0636, 0.2186, 0.1203], ["O", "4e", 0.1344, 0.5835, 0.9145], ["O", "4e", 0.177, 0.517, 0.6543], ["O", "4e", 0.2622, 0.5239, 0.3179], ["O", "4e", 0.2805, 0.1046, 0.9806], ["O", "4e", 0.3903, 0.7411, 0.8622], ["O", "4e", 0.4833, 0.6443, 0.186]], "relaxed_in": "r²SCAN", "starting_structure": "a measured one from the Crystallography Open Database"}, "ground_state": {"method": "r²SCAN", "program": "dft", "energy_above_hull_meV_per_atom": 8, "magnetic_order": "none"}, "notes_on_the_results": {"notes": ["No mode is imaginary at the wavevectors that were calculated. Between them the interpolation dips to 15i cm⁻¹ in a few modes, which is probably its own error. Calculated directly at q = (1/4, 1/4, −1/4), where it gave 14i, the lowest mode is 32 cm⁻¹. At its other dips, calculated directly, the lowest mode is 30 cm⁻¹ at q = (1/8, 1/8, 3/8).", "The zone's boundary is listed only where a wave doubles the cell. The softest mode there has 44% of its kinetic energy on O, 38% on K and 10% on Nb.", "The displacements are unsettled and may be far off, and the sums at 50 to 200 K are less sure than the rest, since they rest on the longest waves, which the interpolation makes too soft.", "A mode at Γ or on the zone's boundary is too soft, beside the calculation's noise, to be sure of its frequency or that it's real.", "The dispersion's lines are in the reciprocal axes of the conventional cell, and run from Γ up to the wave that doubles the primitive cell. A point with * is interpolated, which is least sure for the lowest branches, and can make a real mode imaginary. At ζ = 0 the longitudinal modes have their shift for that direction. Here the interpolation may well make the lowest modes too soft. Only the lowest and the highest modes are listed, and … stands for the rest.", "The remaining notes are on the crystal's structure and ground state.", "The crystal lies 8 meV per atom above another structure of this formula, one from OQMD in space group C2/m."]}, "run_times": {"this_property": ["r²SCAN single point, 474 runs: from 14 s (48 atoms, 24 k-points) to 6.9 min (384 atoms, 2 k-points) on 16 vCPUs, summing to 12 h.", "r²SCAN DFPT permittivity and Born charges with their ground state (48 atoms, 12 k-points, further k-points of its own for the field's response): 87 s on 16 vCPUs (Intel Xeon).", "phonopy, phonon spectrum and thermal properties from given force constants (48 atoms): 45 s on 4 vCPUs (Intel Xeon).", "phonopy, phonon density of states from given force constants (48 atoms): 4 s on 4 vCPUs (Intel Xeon).", "phonopy, phonon dispersion from given force constants (48 atoms): 3 s on 4 vCPUs (AMD EPYC).", "Together these used 188 vCPU-hours."]}}